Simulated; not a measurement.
{"formula": "ZrIr", "space_group": "Cmcm", "property": "Mössbauer parameters", "of": {"nucleus": "193Ir"}, "method": {"name": "r²SCAN", "program": "dft", "known_error": "These runs use's own PAW data, which differ from the ground state's."}, "notes": ["Spin–orbit coupling is left out, which can move the gradients at and beside Ir. In our tests it moved some heavy elements' by next to nothing, and Bi's in Bi₂Se₃ by over half.", "The remaining notes are on the crystal's structure and ground state.", "A crystal with this formula and space group has been made, but this one began from another, predicted structure, and needn't have the same arrangement of atoms."], "caution": "The crystal's structure or ground state is in some doubt; see the notes after the results.", "values": {"sites": {"Ir": {"isomer_shift_mm_per_s": 1.66, "quadrupole_splitting_mm_per_s": 1.64, "Vzz_1e21_V_per_m2": 10.0, "asymmetry": 0.62, "Vzz_axis": "along a"}}}, "structure": {"cell": {"a": 3.178, "b": 10.214, "c": 4.484}, "sites": [["Zr", "4c", 0, 0.1424, 0.25], ["Ir", "4c", 0, 0.4076, 0.25]], "relaxed_in": "r²SCAN", "starting_structure": "a guess, made by putting other elements into another crystal's structure, and relaxing or resizing it with learned potentials"}, "ground_state": {"method": "r²SCAN", "program": "dft", "energy_above_hull_meV_per_atom": 32, "magnetic_order": "none"}, "notes_on_the_results": {"notes": ["The parameters are for atoms at rest. Velocities are for the γ ray of 73 keV. The splitting has the sign of eQVzz, for the ground level's tabulated quadrupole moment Q of +751 mb (Stone, IAEA, INDC(NDS)-0833, 2021).", "By Löwdin's projections in the DFT code, Ir's d orbitals hold 8.05 electrons, and dxy + dx²−y² − (dxz + dyz)/2 − dz² is +0.05, with z along the axis of Vzz. These counts move charge from anions to cations, so they compare only between sites with like neighbours, and to about 0.03 electron. A positive imbalance makes Vzz more positive, but uneven p orbitals, which aren't counted, often outweigh it.", "The isomer shift is against Ir metal, from the density at the nucleus by a straight line that is fitted to the measured shifts of 7 sites. So few sites make the known error itself unsure, and five of them are complex ions, which we calculated in salts of our own choice.", "The remaining notes are on the crystal's structure and ground state.", "The crystal lies 32 meV per atom above another structure of this formula, one from the Materials Project in space group Cmcm too but with its atoms arranged differently."]}, "run_times": {"this_property": ["r²SCAN single point with electric field gradients (4 atoms, 13,824 k-points): 4.1 min on 4 vCPUs (Intel Xeon).", "r²SCAN single point with electric field gradients on a coarser k-mesh as a check (4 atoms, 5,616 k-points): 83 s on 4 vCPUs (Intel Xeon).", "r²SCAN single point (4 atoms, 3,000 k-points): 23 s on 4 vCPUs (Intel Xeon).", "Together these used 23 vCPU-minutes."]}}